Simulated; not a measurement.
{"formula": "Ca5(BO3)3F", "space_group": "Cm", "property": "Pockels effect", "method": {"name": "r²SCAN perturbation theory for χ⁽²⁾, the Raman tensors, the Born charges and the vibrations at Γ, in a clamped cell at 0 K and at low optical frequency", "program": "The DFT code, with our own scripts for combining those by Veithen, Gonze and Ghosez's formula", "known_error": "In our tests on ten bulk crystals with gaps over 1.5 eV in r²SCAN, a main entry was typically 16% from the measured one and 0.6 to 1.3 times it, but three or four times off against films of AlN and GaN, and other entries were rougher."}, "notes": ["r is in Voigt's notation, with x along a, y along b and z normal to both. Symmetry gives the entries that aren't listed, and all change sign in the inverted crystal.", "Each largest value is over all polarisations of the light and directions of the field. The field's sense, which isn't given, is the one that makes r positive, and its parts' signs follow that.", "A field E changes the refractive index n by −n³rE/2.", "The electrons' and the ions' parts are given for the six largest entries only.", "The remaining notes are on the crystal's structure and ground state.", "The gap in r²SCAN is typically 20 to 30% too narrow, by our tests."], "values": {"largest_r_pm_per_V": 1.79, "largest_n3r_pm_per_V": 8.63, "largest_n3r_over_the_permittivity_along_the_field_pm_per_V": 0.97, "of_the_largest_r": {"light_polarised": "at θ = 60° from z and φ = 0° from x", "field": "at θ = 59° from z and φ = 0° from x", "electrons_part_pm_per_V": 0.59, "ions_part_pm_per_V": 1.2, "clamped_permittivity_along_the_field": 8.93, "vibrations_that_give_most": [{"frequency_cm-1": 103, "part_pm_per_V": 0.5, "kinetic_energy": "53% on Ca and 42% on O"}, {"frequency_cm-1": 246, "part_pm_per_V": 0.31, "kinetic_energy": "54% on Ca and 35% on O"}, {"frequency_cm-1": 327, "part_pm_per_V": -0.27, "kinetic_energy": "55% on O and 36% on Ca"}]}, "of_the_largest_n3r_over_the_permittivity": {"light_polarised": "at θ = 59° from z and φ = 0° from x", "field": "at θ = 68° from z and φ = 0° from x", "refractive_index": 1.691, "r_pm_per_V": 1.76, "electrons_part_pm_per_V": 0.57, "ions_part_pm_per_V": 1.19, "clamped_permittivity_along_the_field": 8.76, "vibrations_that_give_most": [{"frequency_cm-1": 103, "part_pm_per_V": 0.46, "kinetic_energy": "53% on Ca and 42% on O"}, {"frequency_cm-1": 246, "part_pm_per_V": 0.36, "kinetic_energy": "54% on Ca and 35% on O"}]}, "r_pm_per_V": {"r13": 1.12, "r11": 1.06, "r33": 0.7, "r51": 0.68, "r31": 0.58, "r42": 0.51, "r62": -0.42, "r21": -0.29, "r23": -0.22, "r53": -0.1}, "electrons_parts_pm_per_V": {"r13": 0.37, "r11": 0.18, "r33": 0.01, "r51": 0.38, "r31": 0.06, "r42": -0.31}, "ions_parts_pm_per_V": {"r13": 0.75, "r11": 0.88, "r33": 0.7, "r51": 0.29, "r31": 0.52, "r42": 0.82}, "refractive_indices_for_light_polarised": {"at θ = 23° from z and φ = 180° from x": 1.64, "along b": 1.676, "at θ = 67° from z and φ = 0° from x": 1.692}}, "structure": {"cell": {"a": 8.122, "b": 16.041, "c": 3.534, "beta": 100.77}, "sites": [["Ca", "2a", 0, 0, 0], ["Ca", "4b", 0.112, 0.3824, 0.2933], ["Ca", "4b", 0.235, 0.1783, 0.6357], ["B", "2a", 0.3542, 0, 0.6758], ["B", "4b", 0.4194, 0.304, 0.0495], ["O", "2a", 0.1822, 0, 0.5869], ["O", "4b", 0.0569, 0.1453, 0.06], ["O", "4b", 0.2639, 0.3272, 0.8476], ["O", "4b", 0.4321, 0.2282, 0.2368], ["O", "4b", 0.4413, 0.0742, 0.7212], ["F", "2a", 0.7952, 0, 0.3928]], "relaxed_in": "r²SCAN", "starting_structure": "a measured one from the Crystallography Open Database"}, "ground_state": {"method": "r²SCAN", "program": "dft", "energy_above_hull_meV_per_atom": 4, "magnetic_order": "none"}, "notes_on_the_results": {"notes": ["The electrons' response keeps r²SCAN's own gap, which is about 4.9 eV on its k-mesh, though a mesh can miss the band edges. The cell is clamped, as above its acoustic resonances, so the part that a piezoelectric strain adds is left out.", "The product n³r is largest for about the same light and field as r."]}, "run_times": {"this_property": ["r²SCAN DFPT Raman tensors and χ⁽²⁾ with their ground state (18 atoms, 20 k-points, 63-point k-mesh for the density and further k-points of its own for the field's response): 78 s on 16 vCPUs (AMD EPYC).", "r²SCAN DFPT Γ-point phonons, permittivity and Born charges with their ground state (18 atoms, 48 k-points, further k-points of its own for the field's response): 5 s on one H100 GPU.", "Together these used 21 vCPU-minutes and 5 s of an H100."]}}